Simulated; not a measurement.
{"formula": "CoRuO4", "space_group": "I4_1md", "property": "Mössbauer parameters", "of": {"nucleus": "99Ru"}, "method": {"name": "r²SCAN", "program": "dft", "known_error": "In our tests its isomer shifts missed 11 measured ones by 0.06 mm/s on average, of a range of 1.9."}, "notes": ["The parameters are for atoms at rest. Velocities are for the γ ray of 89.4 keV. They are calculated without the U, on the structure and in the magnetic order that r²SCAN+U gave. The coupling is eQVzz, for the excited level's tabulated quadrupole moment Q of +231 mb (Stone, IAEA, INDC(NDS)-0833, 2021).", "The hyperfine field rests on the calculated magnetic order, leaves out its orbital and dipolar parts, which can be as large, and isn't given as a value. In our tests on two oxides, with parallel spins, it was 0.9 and 2.9 times the measured one.", "The isomer shift is against Ru metal, from the density at the nucleus by a straight line that is fitted to the measured shifts of 11 sites. Four of those are complex ions, which we calculated in salts of our own choice. We haven't compared this nucleus's calculated couplings with measured ones.", "The gradients are those of the magnetic state, whose order, uneven filling of the orbitals or slight distortion can give a site a gradient or an asymmetry that the structure's symmetry forbids.", "The gradient at Ru depends on how its open d shell is filled, which spin–orbit coupling, left out here, can change. In our tests on four salts of Fe with nearly degenerate d orbitals, the splittings were mostly 1.6 to 3 times too large.", "Where the asymmetry is near 1, the signs and Vzz's axis say little.", "The remaining notes are on the crystal's structure and ground state.", "r²SCAN+U can choose the wrong magnetic order, or give one to a crystal that really has none."], "caution": "The crystal's structure or ground state is in some doubt; see the notes after the results.", "values": {"sites": {"Ru": {"isomer_shift_mm_per_s": -0.01, "quadrupole_coupling_mm_per_s": 1.15, "Vzz_1e21_V_per_m2": 14.8, "asymmetry": 0.96, "Vzz_axis": "at right angles to c (towards a neighbouring O)", "contact_hyperfine_field_T": null}}}, "structure": {"cell": {"a": 6.226, "c": 5.913}, "sites": [["Co", "4a", 0, 0, 0], ["Ru", "4a", 0, 0, 0.4951], ["O", "8b", 0, 0.1953, 0.2446], ["O", "8b", 0, 0.1951, 0.755]], "relaxed_in": "r²SCAN+U (U = 2.3 eV on Co)", "starting_structure": "a calculated one from the Alexandria database"}, "ground_state": {"method": "r²SCAN+U", "program": "dft", "energy_above_hull_meV_per_atom": 37, "magnetic_order": "ferromagnetic"}, "notes_on_the_results": {"notes": ["At Ru the calculation gives a contact hyperfine field of −8.1 T, counted as positive along the crystal's net spin moment.", "By Löwdin's projections, Ru's d orbitals hold 6.17 electrons, and dxy + dx²−y² − (dxz + dyz)/2 − dz² is +0.49, with z along the axis of Vzz. These counts move charge from anions to cations, so they compare only between sites with like neighbours, and to about 0.03 electron. A positive imbalance makes Vzz more positive, but uneven p orbitals, which aren't counted, often outweigh it.", "The remaining notes are on the crystal's structure and ground state.", "Another structure of this formula, one from our own calculations in space group Cmmm, lies 8 meV per atom below the crystal.", "The crystal comes out as a metal with its U, which suits insulators: a U favours moments, and an order of charges or orbitals that would open a gap can be missed.", "The ground state leaves out spin–orbit coupling, which is strong on Ru, and can change or remove the moments, and with them the order and any gap."]}, "run_times": {"this_property": ["r²SCAN single point (12 atoms, 72 k-points, spin-polarised): 25 s on 4 vCPUs (AMD EPYC).", "r²SCAN single point, 2 runs (12 atoms, 768 k-points, spin-polarised): 30 to 38 s each on 16 vCPUs (AMD EPYC).", "r²SCAN single point with electric field gradients, 2 runs (12 atoms, spin-polarised): 29 s (768 k-points) and 46 s (12×12×12 k-mesh) on 16 vCPUs (AMD EPYC).", "Together these used 40 vCPU-minutes."]}}